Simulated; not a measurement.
{"formula": "BaGa2AlGe", "space_group": "Imm2", "property": "electric field gradients and quadrupole couplings", "method": {"name": "r²SCAN", "program": "dft", "known_error": "In our tests on 74 crystals, 83 quadrupole couplings of various elements lay typically 10% from the measured ones, and within 25% four times in five, though small ones can be far off."}, "notes": ["The gradients are for atoms at rest. Vzz is the tensor's principal value of largest size. A coupling is the size of eQVzz/h, for the isotope's tabulated quadrupole moment Q (Stone, IAEA, INDC(NDS)-0833, 2021). A site's number counts its element's sites in the structure's order."], "caution": "Some of these results are doubtful; see the notes after them.", "structure": {"cell": {"a": 4.572, "b": 4.726, "c": 10.524}, "sites": [["Ba", "2a", 0, 0, 0], ["Ga", "2a", 0, 0, 0.3694], ["Ga", "2b", 0, 0.5, 0.7467], ["Al", "2b", 0, 0.5, 0.249], ["Ge", "2a", 0, 0, 0.6206]], "relaxed_in": "r²SCAN", "starting_structure": "a calculated one from the Alexandria database"}, "values": {"sites": {"Ba": {"Vzz_1e21_V_per_m2": 3.35, "asymmetry": 0.42, "isotope": "137Ba", "quadrupole_coupling_size_MHz": 19.1, "highest_NQR_line_MHz": 9.84}, "Ga1": {"Vzz_1e21_V_per_m2": 3.87, "asymmetry": 0.77, "isotope": "69Ga", "quadrupole_coupling_size_MHz": 16.0, "highest_NQR_line_MHz": 8.76}, "Ga2": {"Vzz_1e21_V_per_m2": 4.91, "asymmetry": 0.9, "isotope": "69Ga", "quadrupole_coupling_size_MHz": 20.3, "highest_NQR_line_MHz": 11.4}, "Al": {"Vzz_1e21_V_per_m2": -1.21, "asymmetry": 0.42, "Vzz_axis": "along c", "isotope": "27Al", "quadrupole_coupling_size_MHz": 4.29, "highest_NQR_line_MHz": 1.25}, "Ge": {"Vzz_1e21_V_per_m2": -4.42, "asymmetry": 0.1, "isotope": "73Ge", "quadrupole_coupling_size_MHz": 21.0, "highest_NQR_line_MHz": 3.49}}}, "ground_state": {"method": "r²SCAN", "program": "dft", "energy_above_hull_meV_per_atom": 84, "magnetic_order": "none"}, "notes_on_the_results": {"notes": ["By Löwdin's projections, Al's p orbital along the axis of Vzz holds 0.68 electrons, and the two across it 0.59 each on average. These counts move charge from anions to cations, so they compare only between sites with like neighbours, and to about 0.03 electron. In our tests an imbalance of under 0.2 electron followed the gradient poorly.", "At Ba, Ga1, Ga2 and Ge, a coarser mesh of k-points may change the gradient by up to a quarter, or by 0.04 × 10²¹ V/m² where it is small.", "Where the asymmetry is near 1, Vzz's sign and axis say little."]}, "run_times": {"this_property": ["r²SCAN single point with electric field gradients (5 atoms, 3,888 k-points): 20 s on 16 vCPUs (AMD EPYC).", "r²SCAN single point with electric field gradients (5 atoms, 1,600 k-points): 34 s on 4 vCPUs (AMD EPYC).", "r²SCAN single point (5 atoms, 864 k-points): 27 s on 4 vCPUs (AMD EPYC).", "Together these used 9.4 vCPU-minutes."]}}